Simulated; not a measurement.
{"formula": "Rb3K(O2)3", "space_group": "C2/c", "property": "orbital make-up of the electronic states", "method": {"name": "r²SCAN, with Löwdin's projections of the states", "program": "our DFT code", "known_error": "In our tests on 61 crystals, our DFT code and VASP agreed within 0.05 eV on a centre and 1 point on a share nine times in ten, but another choice of orbitals often changes a share by 10 to 60% of itself, and typically moves a centre by 0.1 eV, or by 0.3 for an early metal's d and 0.7 for a metal's p."}, "notes": ["Our DFT code projects the states on free atoms' orbitals, made orthogonal by Löwdin's method, and our own script averages over energy, so counts and shares are approximate.", "A shell's centre is the mean energy of the middle 80% of its filled states, over all its element's atoms, and its marks are the means around their 10% and 90% points. Its count includes its share of the bonds, so a formally empty shell has one too.", "What a shell has below the lowest energy that is counted, as in the 2s bands of N, O and F, is left out, so its count can be short.", "Energies are from the Fermi level, and states are counted down to −12 eV, or −17 for Rb 4p and K 3p. A shell may have gaps between its marks, so its centre is a mean and needn't be a level. Weight in a distant band can pull a mark far out, and the centre too.", "Densities of states are of both spins, and are converged to about 5%, except beside narrow peaks and in dips. Those at the Fermi level are averaged over about 0.1 eV, so beside a steep edge they take in its tail.", "The empty d shells of Rb and K aren't projected on, though those of Ca, Sr and Ba are. So the other atoms' figures take in part of that weight, and can read up to about a fifth higher than they would beside one of those three.", "The rest of the states lies in shells that aren't named, such as most elements' outer s, or in no orbital, as between the atoms. Most metals' empty p shells aren't projected on, so their neighbours' counts and shares take in part of that weight.", "These states are calculated without spin–orbit coupling, which would split Rb 4p.", "The remaining notes are on the crystal's structure and ground state.", "r²SCAN can give a metal moments that are too large, or that the real one lacks, and can choose the wrong order."], "caution": "The crystal's structure or ground state is in some doubt; see the notes after the results.", "values": {"filled_shells": {"Rb 4p": {"electrons_per_atom": 6.0, "centre_eV": -11.23, "lower_mark_eV": -11.6, "upper_mark_eV": -10.9}, "K 3p": {"electrons_per_atom": 6.0, "centre_eV": -13.92, "lower_mark_eV": -14.1, "upper_mark_eV": -13.8}, "O 2p": {"electrons_per_atom": 4.4, "centre_eV": -4.11, "lower_mark_eV": -6.7, "upper_mark_eV": -0.6}}, "states_at_the_fermi_level_per_eV_per_atom": 0.56, "mean_states_per_eV_per_atom_in_ranges_from_the_fermi_level": {"−1.5 to 0 eV": 0.56, "−0.3 to 0 eV": 0.36, "0 to 0.3 eV": 0.66, "0 to 1.5 eV": 0.13}, "shares_at_the_fermi_level_percent": {"O 2p": 95, "the rest": 5}, "states_at_the_fermi_level_per_eV_per_atom_of_its_element": {"O 2p": 0.88}}, "structure": {"cell": {"a": 8.895, "b": 13.592, "c": 7.2, "beta": 116.98}, "sites": [["Rb", "4e", 0, 0.211, 0.25], ["Rb", "8f", 0.2217, 0.4758, 0.319], ["K", "4c", 0.25, 0.25, 0], ["O", "8f", 0.0159, 0.3735, 0.5027], ["O", "8f", 0.0497, 0.0893, 0.8551], ["O", "8f", 0.1746, 0.333, 0.6185]], "relaxed_in": "r²SCAN", "starting_structure": "a calculated one from the Alexandria database"}, "ground_state": {"method": "r²SCAN", "program": "our DFT code", "energy_above_hull_meV_per_atom": 33, "magnetic_order": "ferromagnetic", "kind_of_order_is_decided_in_this_method": false}, "notes_on_the_results": {"notes": ["Within 1.5 eV of the Fermi level the density of states, per eV and atom and averaged over about 0.1 eV, is highest (1.06) at −0.70 eV. It stays above half of that from −0.97 to −0.53 eV. Within 1.5 eV of the Fermi level it is lowest (0.000) at the upper end of that range.", "The remaining notes are on the crystal's structure and ground state.", "The crystal's relaxation began in space group R-3c with 20 atoms in the primitive cell, and didn't keep that symmetry.", "Started from a learned potential's guess instead, DFT relaxes the crystal into another form, with space group Cc and 18.83 Å³ per atom, which is 29 meV per atom lower, and which the energy above the hull doesn't count.", "The magnetic order is undecided, since the lowest states are too close to rank with confidence.", "The crystal's O₂ or O₃ groups have unpaired electrons, which r²SCAN spreads into a band. The superoxides of K, Rb and Cs are really insulators (Kováčik et al., 2012, arXiv:1206.1423), and this crystal may well be one too."]}, "run_times": {"this_property": ["Our DFT code, r²SCAN single point with density of states (40 atoms, 90 k-points, 450-point k-mesh for the density of states, spin-polarised): 11 min on 16 vCPUs (Intel Xeon)."]}}